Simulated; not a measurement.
{"formula": "ScPd2Ga2", "space_group": "Pmmn", "property": "optical response and colour of a metal", "method": {"name": "r²SCAN", "program": "dft", "known_error": "In our tests on 21 metals, its reflectance near 633 nm missed the measured one by 4 percentage points in the median, but by 19 to 28 in copper, TiN and AuAl₂, and in an earlier test by 38 in VN."}, "notes": ["The spectrum is that of independent particles, without local fields or spin–orbit coupling. The free electrons' damping isn't calculated, but taken as 0.1 eV. The transitions between bands are smeared by 0.1 eV, and their lifetimes, which would smooth peaks and dips, are left out.", "A reflectance is a flat surface's at normal incidence, and the colour is that of its mirror reflection in daylight. They and ε are means over polarisations. The film is free-standing and has that mean ε, and the sunlight is AM1.5G. The sphere is far smaller than the wavelength, and a value for a range is a mean over photon energy. The dip is the lowest clear local minimum from 390 to 750 nm, and its place is only rough.", "The lowest plasmon is taken as the first energy at which ε₁ rises through zero with an ε₂ under 2, or under 5 if that zero is sharp. The strongest peak of energy loss can lie far higher. Over 8 eV ε₁ often grazes zero, so the plasmon can be many eV wide, and another zero could have counted. Its energy hasn't been tested against measurement."], "structure": {"origin_choice": 2, "cell": {"a": 3.335, "b": 4.33, "c": 11.546}, "sites": [["Sc", "2a", 0.25, 0.25, 0.2488], ["Pd", "2a", 0.25, 0.25, 0.6468], ["Pd", "2b", 0.25, 0.75, 0.9697], ["Ga", "2a", 0.25, 0.25, 0.8614], ["Ga", "2b", 0.25, 0.75, 0.5249]], "relaxed_in": "r²SCAN", "starting_structure": "a calculated one from the Alexandria database"}, "values": {"unscreened_plasma_energy_of_free_electrons_eV": 4.73, "least_unscreened_plasma_energy_over_polarisations_eV": 3.75, "polarisation_of_plasmon_and_onset": "along a", "lowest_plasmon_eV": 12.14, "interband_onset_eV": null, "reflectance_percent": {"450 nm": 42, "550 nm": 51, "633 nm": 56, "650 nm": 57}, "permittivity_at_633_nm": {"ε1": -4.7, "ε2": 15}, "dip_in_reflectance": {"wavelength_nm": 430, "reflectance_percent": 41}, "interband_ε2": {"0.5 eV": 62, "0.75 eV": 42, "1 eV": 36, "1.25 eV": 25, "1.5 eV": 18, "2 eV": 14, "3 eV": 11, "5 eV": 8.3}, "plasmonic_quality_−ε1/ε2_at_633_nm": 0.32, "colour_CIELAB": {"L*": 77, "a*": 0, "b*": 9, "C*": 9}, "sunlight_absorbed_by_an_opaque_piece_percent": 39, "daylight_through_a_10_nm_film_percent": 32, "width_of_hyperbolic_range_eV": 0.0, "absorption_of_a_small_sphere_in_water_um2_per_um3": {"400 to 700 nm": 21, "700 to 1350 nm": 5.8}, "mean_interband_ε2_from_800_to_2500_nm": 35}, "ground_state": {"method": "r²SCAN", "program": "dft", "energy_above_hull_meV_per_atom": 87, "magnetic_order": "none"}, "notes_on_the_results": {"notes": ["The free electrons' plasma energy is 4.73 eV (5.2 along a, 5.1 along b and 3.8 along c). The plasmon is given for light polarised along a, where the crystal conducts best. That polarisation's ε₁ first rises through zero at 2.85 eV, but with an ε₂ of 7.4 that is too damped to count as a plasmon. The lowest zero that is sharp, or has little loss, is the plasmon at 12.14 eV.", "For light polarised along a, the ε₂ of the transitions between bands is already over 1 at 0.3 eV, the lowest energy that is looked at, so no onset is given. A clear window, in which it stays under 1 just above the plasmon, is looked for only where the plasmon lies under 5 eV.", "At 633 nm, depending on the polarisation, it reflects 58% along a, 58% along b and 52% along c, a contrast of 6 points.", "The absorption of a small sphere of it in water has no strong, clear peak between 0.5 and 5 eV, but rises to 63 μm² per μm³ by 5 eV. The sphere's plasmon needs ε₁ near −3.5 and a small ε₂.", "From 3.48 eV to 4.29 eV, ε₁ is negative for one polarisation and positive for another, and that is the widest of several such stretches. But to count as hyperbolic it has to be larger in size than ε₂ in both, and no such range is 0.05 eV wide. Within that stretch it comes nearest at 3.90 eV, where ε is 1.4 + 9.5i along a, 0.48 + 9.4i along b and −1.8 + 12i along c."]}, "run_times": {"this_property": ["r²SCAN single point with independent-particle optics (10 atoms, 360 k-points, 180-point k-mesh for the optics, 156 bands, k·p interpolation between the k-points): 2.4 min on 4 vCPUs (Intel Xeon)."]}}